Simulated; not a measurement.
{"formula": "C8H13CdCl2N5O4", "space_group": "P-1", "property": "relaxed structure and formation energy", "method": {"name": "r²SCAN+rVV10", "program": "dft", "known_error": "On molecular and organic crystals with hydrogen in our tests, none with a Hubbard U, it put 14 formation energies 0.1 eV per atom below their measured enthalpies, and made volumes 5% too small, on average. Its competing phases and elements may have used any of our builds. Put on one zero, their energies agreed within 0.13 meV per atom in nine of ten, but about one magnetic run in fifty ended in another state."}, "notes": ["The hull is built from a list of measured and predicted phases of these elements, in the same method. Most of those were relaxed by a learned potential and then loosely by DFT, which in a few left the potential's cell as it was.", "The formation energy leaves out zero-point energy, which matters with so much hydrogen, and in our tests those of compounds rich in N–H bonds lay 0.06 to 0.19 eV per atom below their measured enthalpies.", "An organic compound can lie far above the hull and still keep, since its bonds change only over high barriers.", "The groups are judged by their atoms' distances, and leave out bonds to metals.", "A label such as C1 counts that element's sites, in the structure's order.", "The formation energy is relative to hcp Cd, graphite, O₂ molecules, N₂ molecules, H₂ molecules and Cl₂ molecules.", "Our list of phases has no other structure of this formula, so none was compared.", "The gap in r²SCAN+rVV10 is typically 20 to 30% too narrow, by our tests."], "values": {"formation_energy_eV_per_atom": -0.486, "energy_above_hull_meV_per_atom": 163, "cohesive_energy_eV_per_atom": 4.47, "band_gap_eV": 3.65, "gap_is_direct": true, "least_direct_gap_eV": 3.65, "density_g_per_cm3": 2.15, "volume_Å3_per_atom": 10.0, "magnetic_order": "none", "covalent_groups_of_non_metals_per_formula_unit": {"C8H11N5O3": 1, "H2O": 1}, "dimensions_of_bonding": 2, "is_polar": false, "nearest_neighbours_Å": {"O–H": 0.97, "N–H": 1.01, "C–H": 1.08, "C–O": 1.25, "C–N": 1.31, "Cd–O": 2.3, "H–Cl": 2.56}, "neighbours": {"Cd": "1 O at 2.30 Å, 1 N at 2.39 Å and 4 Cl at 2.57 to 2.69 Å [CdONCl₄ octahedron, angles 80 to 105°]", "C1": "1 H at 1.08 Å and 2 N at 1.31 and 1.37 Å (N–C–N 113°)", "C2": "1 O at 1.25 Å, 1 N at 1.39 Å and 1 C at 1.41 Å", "C3": "1 N at 1.38 Å and 2 C at 1.39 and 1.41 Å", "C4": "2 N at 1.33 and 1.37 Å and 1 C at 1.39 Å", "C5": "2 H at 1.09 Å (111° apart), 1 O at 1.40 Å and 1 N at 1.45 Å (O–C–N 112°)", "C6": "3 N (1 at 1.33, 1 at 1.35 and 1 at 1.37 Å)", "C7 and C8": "2 H at 1.09 Å (108 to 110° apart), 1 O at 1.43 to 1.44 Å and 1 C at 1.50 Å (O–C–C 107 to 108°)", "O1": "1 C at 1.25 Å", "O2": "2 H at 0.97 and 0.98 Å (104° apart)", "O3": "1 H at 0.99 Å, 1 C at 1.43 Å and 1 Cd at 2.30 Å (C–O–Cd 123°)", "O4": "2 C at 1.40 and 1.44 Å (113° apart)", "N1": "2 C at 1.31 and 1.38 Å (105° apart) and 1 Cd at 2.39 Å", "N2": "3 C (2 at 1.37 and 1 at 1.45 Å)", "N3": "1 H at 1.04 Å and 2 C at 1.37 and 1.39 Å (C–N–C 125°)", "N4": "2 C at 1.33 Å (113° apart)", "N5": "2 H at 1.01 Å (114° apart) and 1 C at 1.35 Å", "H1, H3, H6, H7, H9, H10 and H11": "1 C at 1.08 to 1.09 Å", "H2 and H8": "1 O at 0.97 to 0.98 Å, facing 1 O at 1.83 to 1.89 Å (O–H···O 156 to 168°)", "H4": "1 N at 1.04 Å, facing 1 O at 1.73 Å (N–H···O 173°)", "H5": "1 O at 0.99 Å, facing 1 O at 1.60 Å (O–H···O 175°)", "H12": "1 N at 1.01 Å, facing 1 Cl at 2.56 Å (N–H···Cl 136°)", "H13": "1 N at 1.01 Å, facing 1 O at 2.29 Å (N–H···O 157°)", "Cl1": "1 H at 2.56 Å (bonded to another atom) and 2 Cd at 2.57 and 2.69 Å (Cd–Cl–Cd 94°)", "Cl2": "2 H at 2.56 and 2.60 Å (bonded to other atoms) and 2 Cd at 2.61 and 2.66 Å (Cd–Cl–Cd 97°)"}, "shortest_distances_of_other_pairs_Å": {"Cd–Cd": 3.83}, "lowest_mixture_of_other_formulas": [{"formula": "NH4CH2O2N", "space_group": "Ibam", "share_of_atoms": 0.309, "formation_energy_eV_per_atom": -0.731, "structure_is_from": "the Materials Project"}, {"formula": "NH4Cl", "space_group": "P-43m", "share_of_atoms": 0.26, "formation_energy_eV_per_atom": -0.706, "structure_is_from": "the Materials Project"}, {"formula": "C", "share_of_atoms": 0.193}, {"formula": "CdCO3", "space_group": "R-3c", "share_of_atoms": 0.108, "formation_energy_eV_per_atom": -1.547, "structure_is_from": "the Materials Project"}, {"formula": "Cd(NH3)2Cl2", "space_group": "C2/m", "share_of_atoms": 0.095, "formation_energy_eV_per_atom": -0.738, "structure_is_from": "the Materials Project"}, {"formula": "N2", "space_group": "P4_2/mnm", "share_of_atoms": 0.035, "formation_energy_eV_per_atom": -0.047, "structure_is_from": "the Materials Project"}], "energy_above_that_mixture_meV_per_atom": 163}, "structure": {"cell": {"a": 7.259, "b": 7.752, "c": 12.328, "alpha": 85.18, "beta": 75.62, "gamma": 79.28}, "sites": [["Cd", "2i", 0.2238, 0.4909, 0.0576], ["C", "2i", 0.0335, 0.2093, 0.7803], ["C", "2i", 0.0781, 0.6003, 0.6139], ["C", "2i", 0.0795, 0.4342, 0.6707], ["C", "2i", 0.2013, 0.2907, 0.6156], ["C", "2i", 0.2748, 0.9697, 0.6735], ["C", "2i", 0.3164, 0.4438, 0.4617], ["C", "2i", 0.3818, 0.0933, 0.1494], ["C", "2i", 0.4223, 0.9597, 0.8266], ["O", "2i", 0.0215, 0.2554, 0.3536], ["O", "2i", 0.2163, 0.9242, 0.4087], ["O", "2i", 0.3087, 0.2703, 0.1816], ["O", "2i", 0.4489, 0.95, 0.7072], ["N", "2i", 0.024, 0.6204, 0.226], ["N", "2i", 0.1689, 0.1478, 0.687], ["N", "2i", 0.2031, 0.5934, 0.5087], ["N", "2i", 0.3218, 0.2873, 0.5143], ["N", "2i", 0.4287, 0.4596, 0.3578], ["H", "2i", 0.0154, 0.877, 0.1491], ["H", "2i", 0.1214, 0.0306, 0.4074], ["H", "2i", 0.1812, 0.8823, 0.7234], ["H", "2i", 0.2077, 0.7138, 0.4654], ["H", "2i", 0.1946, 0.2693, 0.2458], ["H", "2i", 0.2836, 0.0068, 0.1957], ["H", "2i", 0.3109, 0.9409, 0.585], ["H", "2i", 0.3397, 0.9633, 0.3774], ["H", "2i", 0.3271, 0.8681, 0.8693], ["H", "2i", 0.3589, 0.0932, 0.8532], ["H", "2i", 0.3927, 0.0845, 0.0601], ["H", "2i", 0.4029, 0.5684, 0.3087], ["H", "2i", 0.4716, 0.3467, 0.3156], ["Cl", "2i", 0.0318, 0.7177, 0.9451], ["Cl", "2i", 0.4901, 0.6517, 0.0994]], "relaxed_in": "r²SCAN+rVV10", "before_relaxation": {"source": "a measured one from the Crystallography Open Database", "space_group": "P-1", "cell": {"a": 7.265, "b": 7.945, "c": 12.544, "alpha": 84.7, "beta": 75.19, "gamma": 78.93}, "sites": [["Cd", "2i", 0.2244, 0.4866, 0.0583], ["C", "2i", 0.0358, 0.2198, 0.7823], ["C", "2i", 0.0795, 0.6015, 0.6153], ["C", "2i", 0.0813, 0.4383, 0.672], ["C", "2i", 0.2005, 0.298, 0.6183], ["C", "2i", 0.2736, 0.9826, 0.6765], ["C", "2i", 0.3128, 0.4446, 0.4641], ["C", "2i", 0.3854, 0.0938, 0.1475], ["C", "2i", 0.4205, 0.9614, 0.8278], ["O", "2i", 0.0159, 0.2574, 0.3522], ["O", "2i", 0.2105, 0.9213, 0.4098], ["O", "2i", 0.3103, 0.2671, 0.1792], ["O", "2i", 0.4476, 0.9587, 0.7099], ["N", "2i", 0.0214, 0.6132, 0.2242], ["N", "2i", 0.1698, 0.1587, 0.6898], ["N", "2i", 0.2018, 0.5923, 0.5103], ["N", "2i", 0.3192, 0.2922, 0.5166], ["N", "2i", 0.4225, 0.4597, 0.3601], ["H", "2i", 0.01, 0.8497, 0.1567], ["H", "2i", 0.1315, 0.0119, 0.4083], ["H", "2i", 0.1924, 0.9048, 0.7199], ["H", "2i", 0.2086, 0.6865, 0.4711], ["H", "2i", 0.2161, 0.2701, 0.2321], ["H", "2i", 0.2978, 0.0188, 0.1879], ["H", "2i", 0.3014, 0.9551, 0.5996], ["H", "2i", 0.3196, 0.9456, 0.3801], ["H", "2i", 0.3339, 0.8838, 0.8653], ["H", "2i", 0.3645, 0.0762, 0.8528], ["H", "2i", 0.3969, 0.0863, 0.0693], ["H", "2i", 0.4191, 0.5584, 0.3255], ["H", "2i", 0.4958, 0.3707, 0.3287], ["Cl", "2i", 0.0349, 0.7105, 0.9473], ["Cl", "2i", 0.4885, 0.6468, 0.0979]]}}, "measured": ["Measured at an unlisted temperature: a = 7.265 Å, b = 7.945 Å, c = 12.544 Å, α = 84.70°, β = 75.19° and γ = 78.93° (Journal of the Chemical Society, Dalton Transactions 167, 1999; COD 1101092). The relaxed volume is 3.9% smaller. In the measured cell, the relaxed fractional coordinates put every atom but H within 0.11 Å of its measured place, and every H within 0.36 Å. A measured place of H is often rough, above all where it was found with X-rays, which hardly see H and put it too near the atom that it is bonded to."], "notes_on_the_results": {"notes": ["DFT reaches this structure both by itself and after a learned potential has taken the relaxation's first steps. No distortion of lower symmetry was looked for, except any that an order of spins or orbitals brings, so the crystal may be unstable against one.", "Through its 1 O, 1 N and 4 Cl, Cd shares edges with 2 Cd. That count leaves out C.", "The strongest bonds, judged by their lengths, form layers and separate H₂O groups, and the shortest contact between those is O–H at 1.73 Å. Between atoms other than H it is O–N at 2.76 Å.", "No moments survive from a start with parallel spins.", "The band gap is direct, at Γ."]}, "run_times": {"relaxation_and_ground_state": ["The learned potential PET-MAD, first guess at the structure, which DFT may not use (66 atoms): 38 s on 4 vCPUs (AMD EPYC).", "r²SCAN+rVV10 single point, 2 runs (66 atoms, 18 k-points, spin-polarised): 18 s each on 16 vCPUs (AMD EPYC).", "r²SCAN+rVV10 relaxation, 4 runs (66 atoms): from 21 s (12 k-points, 6 steps) to 62 s (18 k-points, 15 steps) on 16 vCPUs (AMD EPYC), summing to 2.5 min.", "r²SCAN+rVV10 single point with band energies, 2 runs (66 atoms, 18 k-points): 11 s (bands at 15 k-points) and 38 s (bands at 94 k-points) on 16 vCPUs (AMD EPYC).", "Together these used 64 vCPU-minutes."]}}